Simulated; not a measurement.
{"formula": "W3P", "space_group": "I-42m", "property": "electric field gradients and quadrupole couplings", "method": {"name": "r²SCAN", "program": "dft", "known_error": "In our tests on 74 crystals, 83 quadrupole couplings of various elements lay typically 10% from the measured ones, and within 25% four times in five, though small ones can be far off."}, "notes": ["The gradients are for atoms at rest. Vzz is the tensor's principal value of largest size. A site's number counts its element's sites in the structure's order.", "Spin–orbit coupling is left out, which can move the gradients at and beside W. In our tests it moved some heavy elements' by next to nothing, and Bi's in Bi₂Se₃ by over half.", "We haven't compared a gradient at W1, W2 and W3 with measurement, so the known error doesn't cover it."], "caution": "Some of these results are doubtful; see the notes after them.", "values": {"sites": {"W1": {"Vzz_1e21_V_per_m2": -16.1, "asymmetry": 0.92}, "W2": {"Vzz_1e21_V_per_m2": -16.3, "asymmetry": 0.73}, "W3": {"Vzz_1e21_V_per_m2": -22.5, "asymmetry": 0.24}, "P": {"Vzz_1e21_V_per_m2": 2.27, "asymmetry": 0.62, "Vzz_axis": "at 78° to its shortest bond (to W)"}}}, "structure": {"cell": {"a": 9.824, "c": 4.822}, "sites": [["W", "8f", 0.3542, 0, 0], ["W", "8i", 0.0938, 0.0938, 0.2336], ["W", "8i", 0.1997, 0.1997, 0.7285], ["P", "8g", 0.2921, 0, 0.5]], "relaxed_in": "r²SCAN", "starting_structure": "a calculated one from the Materials Project"}, "ground_state": {"method": "r²SCAN", "program": "dft", "energy_above_hull_meV_per_atom": 104, "magnetic_order": "none"}, "notes_on_the_results": {"notes": ["By Löwdin's projections, P's p orbital along the axis of Vzz holds 1.16 electrons, and the two across it 1.21 each on average. These counts move charge from anions to cations, so they compare only between sites with like neighbours, and to about 0.03 electron. In our tests an imbalance of under 0.2 electron followed the gradient poorly.", "At W1, W2 and W3, a coarser mesh of k-points may change the gradient by up to a quarter, or by 0.04 × 10²¹ V/m² where it is small.", "Where the asymmetry is near 1, Vzz's sign and axis say little.", "The remaining notes are on the crystal's structure and ground state.", "The crystal's relaxation began in space group I-4 with 16 atoms in the primitive cell, and ended within 0.03 Å of the higher symmetry of space group I-42m."]}, "run_times": {"this_property": ["r²SCAN single point with electric field gradients, 2 runs (16 atoms): 11 s (375 k-points) and 22 s (1,029 k-points) on 16 vCPUs (AMD EPYC).", "r²SCAN single point (16 atoms, 375 k-points): 15 s on 16 vCPUs (AMD EPYC).", "Together these used 13 vCPU-minutes."]}}